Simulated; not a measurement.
{"formula": "TaAs", "space_group": "I4_1md", "property": "core-level binding energy in X-ray photoemission", "of": {"line": "As 3d5/2"}, "method": {"name": "HSE06 without the valence electrons' spin–orbit coupling, with a core electron lifted to the Fermi level on one atom in a supercell of 36 atoms, and the valence electrons relaxed (ΔSCF)", "program": "our DFT code", "known_error": "In our tests without moments, this calculation in HSE06 put 15 measured lines of elements past Ti too low by 0.4 to 2.8 eV, so only differences between one element's crystals should be set against measurements."}, "notes": ["The energies are the calculation's own, with no measured line to set their scale. In the supercell, our DFT code's search for a lower state of the electrons was off. Satellites, vibrations and surfaces are left out."], "caution": "Some of these results are doubtful; see the notes after them.", "values": {"binding_energy_from_the_fermi_level_eV": 40.88, "counted_from": "the Fermi level"}, "structure": {"cell": {"a": 3.442, "c": 11.713}, "sites": [["Ta", "4a", 0, 0, 0], ["As", "4a", 0, 0, 0.4174]], "relaxed_in": "r²SCAN", "starting_structure": "a calculated one from the Materials Project"}, "ground_state": {"method": "r²SCAN", "program": "our DFT code", "energy_above_hull_meV_per_atom": 0, "magnetic_order": "none"}, "notes_on_the_results": {"notes": ["The crystal has few states at the Fermi level, so the lifted electron may raise that level in the supercell, and the energy with it. In r²SCAN such crystals' lines lay up to 0.8 eV above those with the electron taken out.", "The same calculation in plain r²SCAN gives 41.71 eV. Part of that difference is the core's own, and alike in all of the element's crystals.", "The remaining notes are on the crystal's structure and ground state.", "Only estimates put some other structures of this formula higher, so one may still be lower. They rest partly on a stored DFT result in VASP's r²SCAN, shifted by a fit to the scale of our DFT code's r²SCAN, and partly on a structure that a learned potential relaxed, and DFT didn't.", "The ground state's bands, in r²SCAN, touch or overlap only slightly, and that functional can close a real gap."]}, "run_times": {"this_property": ["Our DFT code, HSE06 single point (4 atoms, 400 k-points): 17 s on 16 vCPUs (AMD EPYC).", "Our DFT code, HSE06 ΔSCF core-level binding energy from a ground state and a spin-polarised core-hole run (36 atoms, 45 k-points): 20 min on 32 vCPUs (AMD EPYC).", "Our DFT code, r²SCAN single point (4 atoms, 405 k-points): 15 s on 4 vCPUs (AMD EPYC).", "Our DFT code, r²SCAN ΔSCF core-level binding energy from a ground state and a spin-polarised core-hole run (36 atoms, 45 k-points): 1.9 min on 16 vCPUs (AMD EPYC).", "Together these used 11 vCPU-hours."]}}